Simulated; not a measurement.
{"formula": "Li2AgScF6", "space_group": "R3", "property": "refractive index and optical absorption", "method": {"name": "r²SCAN by independent particles, moved to HSE06's gap, without excitons, local fields, phonons or spin–orbit coupling", "program": "dft", "known_error": "In our tests on 54 crystals with direct gaps over 1.2 eV, it missed the refractive index measured below the gap by 3% on average, while Abbe numbers were about a quarter too high, and absorption near the edge was often only half the measured."}, "notes": ["The onsets rest on HSE06's gap, which is too narrow in such halides, and leave out excitons, which lower a real edge and so take back part of that error. In our tests on five, that gap lay from 1.5 eV under the measured edge of absorption to 0.3 above it.", "The remaining notes are on the crystal's structure and ground state.", "r²SCAN puts Cu's and Ag's filled d levels too high, so such a compound's gap is typically 1 to 2 eV too narrow, and can close."], "caution": "Some of these results are doubtful; see the notes after them.", "values": {"refractive_index_at_long_wavelengths": 1.53, "electronic_permittivity": 2.33, "refractive_index_at_589_nm": 1.54, "refractive_index_at_589_nm_by_polarisation": {"across c": 1.54, "along c": 1.53}, "birefringence_at_long_wavelengths": 0.006, "birefringence_at_589_nm": 0.007, "abbe_number": 69, "onset_of_direct_absorption_at_1_per_μm_eV": 6.21, "onset_above_band_gap_eV": 0.83, "onset_of_direct_absorption_at_10_per_μm_eV": 6.65, "direct_absorption_at_589_nm_per_μm": 0, "efficiency_of_an_ideal_solar_cell_0.5_μm_thick_by_direct_absorption_percent": 0.0}, "structure": {"cell": {"a": 5.338, "c": 14.333}, "sites": [["Li", "3a", 0, 0, 0], ["Li", "3a", 0, 0, 0.493], ["Ag", "3a", 0, 0, 0.2241], ["Sc", "3a", 0, 0, 0.7011], ["F", "9b", 0.0093, 0.3407, 0.0954], ["F", "9b", 0.0193, 0.5906, 0.2723]], "relaxed_in": "r²SCAN", "starting_structure": "a calculated one from the Alexandria database"}, "ground_state": {"method": "r²SCAN", "program": "dft", "energy_above_hull_meV_per_atom": 38, "magnetic_order": "none"}, "notes_on_the_results": {"notes": ["Every transition is moved up by 1.54 eV, which makes the least direct gap 5.56 eV, as in HSE06. The band gap in HSE06 is 5.38 eV, and without phonons nothing is absorbed between the two.", "The transition across r²SCAN's least direct gap, at Γ, is weak: its Kane energy 2|p|²/m is 0.04 eV, as a mean over polarisations (0.07 across c and 0.00 along c). That is summed over the 2 transitions within about 0.03 eV of the lowest. The first transition at that point whose mean Kane energy is 1 eV or more lies 2.67 eV higher.", "Direct absorption that is under 1 per μm, but can still matter in a thick piece, begins at the least direct gap of 5.56 eV.", "Some polarisation reaches 1 per μm at 6.09 eV, and at 6.52 eV all of them do, a spread of 0.43 eV. By axis, it is first reached at 6.09 eV across c and 6.52 eV along c.", "Up to 13 eV, the mean ε₂, smoothed by 0.1 eV, has peaks of 0.88 at 6.8 eV, 0.55 at 7.3 eV, 2.7 at 10.1 eV and 3.7 at 11.8 eV.", "Spin–orbit coupling, which is left out, narrows the least direct gap by 0.13 eV, and may move the onsets by as much."]}, "run_times": {"this_property": ["HSE06 single point with band energies (10 atoms, 50 k-points, bands at 2 k-points): 15 s on 16 vCPUs (Intel Xeon).", "r²SCAN single point with independent-particle optics (10 atoms, 162 k-points, 81-point k-mesh for the optics, 72 bands, k·p interpolation between the k-points): 27 s on 4 vCPUs (Intel Xeon).", "r²SCAN single point with independent-particle optics (10 atoms, 162 k-points, 1 k-point for the optics, 22 empty bands): 15 s on 4 vCPUs (Intel Xeon).", "Together these used 6.8 vCPU-minutes."]}}